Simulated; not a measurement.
{"material": "A free film of monoclinic (P2₁/c) Hf0.5Zr0.5O2 with (-111) faces, 6 layers of cations thick, at its crystal's own lattice, bare, doped with 1 × (2 Lu for Hf and 1 O vacancy) in the cell", "series": ["A free film of monoclinic (P2₁/c) Hf0.5Zr0.5O2 with (-111) faces, 6 layers of cations thick, at its crystal's own lattice, bare, doped with 1 × (a dopant's neutral group) in the cell. What changes is the dopant.", "A free film of a compound in the phase monoclinic (P2₁/c) with (-111) faces, 6 layers of cations thick, at its crystal's own lattice, bare, doped with 1 × (2 Lu for the host's cation and 1 O vacancy) in the cell. What changes is the compound.", "A free film of Hf0.5Zr0.5O2, 6 layers of cations thick, with 4 in each, at its crystal's own lattice, doped with 1 × (2 Lu for Hf and 1 O vacancy) in the cell. What changes is the phase and its face."], "method": "Plane-wave PAW DFT in VASP 6.6.1, with static nuclei and a 600 eV cutoff, on a neutral periodic film of Zr12Hf10Lu2O47 with 14 Å of vacuum and a dipole correction. It was cut from the crystal's r²SCAN+rVV10 structure (indexed on a cell of 5.107, 5.209 and 5.268 Å at 90.0°, 99.2° and 90.0°), with a face of 6.726 × 7.295 Å at 63.6°. Hf and Zr fill alternate planes, which cross the film. The 4f shell of Lu is held in the core. Energies are on a 1×2 k-mesh that is shifted off Γ. Levels are on a 2×2 one with Γ, which can miss a band's edge, and so are HSE06's energies, as differences from r²SCAN+rVV10's. One-shot HSE06 is HSE06's energy and levels on r²SCAN+rVV10's orbitals, without self-consistency. There is no vibrational energy, substrate or electrode. The cell has 24 cation sites, 4 in each layer, so the dopants aren't dilute. At each depth the learned potential PET-MAD, with an electrostatic term of ours, searched their sites and surroundings, from the undoped film's r²SCAN+rVV10 structure. The dopants stay in the named layers of cations, or for an anion beside them, and anything that only balances their charge may lie about a layer further. The middle is only 2 layers under a face's, so it isn't the bulk. It is both central layers, which dopants may share, so the sign of the vacuum's step there can depend on which the search took. A dopant may also take a Zr's place, and that Zr then takes a nearby Hf's in its layer. r²SCAN+rVV10 relaxed the lowest few, with every atom free and steps from PET-MAD, and the other functionals' values are single points on the lowest that keeps the phase, or failing that the lowest. For the solution energy the undoped film takes up 2 cations of bixbyite Lu2O3 and gives off 2 cations of monoclinic HfO2. By our own mark, a doped film keeps its phase if the bonds of the half of its cations that lie furthest from the dopants are, as vectors, within 0.16 Å of the undoped film's on average.", "known_errors": ["r²SCAN+rVV10's segregation energies, against 4 estimated from annealed surfaces (Y in ZrO2 and Al2O3, Ca in MgO and Mg in Al2O3): 143% off on average (our mark is 50%), and 3 are too large in size; 4 of 4 have the right sign. This missed our marks. Their trends across dopants, and the solution energies, are unchecked.", "The crystals' ionisation energies in HSE06, one-shot or self-consistent, against 9 from photoemission on oxides and GaN: 7% off on average (our mark is 10%), and 3 are too large in size; the changes between them are 71% off (mark 50%), and 24 of 27 go the right way. This missed our marks.", "A search with twice the effort, from another seed, found a lower form, by over 0.05 eV a cell, in 3 of 35 of the dopants' depths that keep their phase. The largest gain was 1.05 eV a cell, or 70% of their mean solution energy.", "In PBEsol, Quantum ESPRESSO's energies for each area differ from VASP's by 1.1% on average, in 82 of our bare films.", "On average over the 306 of our bare Hf0.5Zr0.5O2 films that had both, one-shot HSE06 differs from self-consistent HSE06 by 0.2% in the energy for each area, +0.05 eV (+0.6%) in the ionisation energy and +0.13 eV (+2.4%) in the gap.", "A dopant's own empty level may be further off. One-shot gaps are wider than self-consistent ones by 10% in TiO2, 32% in CeO2, and within 5% of them in our other compounds that had both.", "A doped film often has several nearly tied forms, and which is lowest can change the vacuum's step by 1 eV, or as much as its whole size."], "doubts": ["Some of these results are doubtful; see the notes after them."], "thickness_at_the_crystal's_density_nm": 1.89, "segregation_energy_eV_per_Lu": {"about": "The film's energy with the dopants there, over that with them in its middle.", "in the top layer": {"r²SCAN+rVV10": -0.9, "r²SCAN": -0.83, "PBEsol": -0.791, "LDA": -0.863, "one-shot HSE06": -0.802, "methods_agree_on_the_sign": "yes"}, "in the second layer": {"r²SCAN+rVV10": -0.564, "r²SCAN": -0.495, "PBEsol": -0.498, "LDA": -0.615, "one-shot HSE06": -0.478, "methods_agree_on_the_sign": "yes"}}, "about_the_edges": "Against the vacuum beside each face. The film's own edges are its last filled and first empty levels, wherever in the film they lie.", "the_undoped_film's_own_edges_eV": {"r²SCAN+rVV10": {"top": {"ionisation_energy": 6.82, "electron_affinity": 2.87}, "bottom": {"ionisation_energy": 6.84, "electron_affinity": 2.89}, "gap": 3.95}, "one-shot HSE06": {"top": {"ionisation_energy": 7.57, "electron_affinity": 2.43}, "bottom": {"ionisation_energy": 7.59, "electron_affinity": 2.44}, "gap": 5.15}}, "about_the_sites": "Coordinations are Hoppe's effective ones, with their weighted bond lengths, and charges are Bader's. A vacancy's place is the undoped film's O site that is left over when the others are paired with the doped film's anions. Those often move so that two or more sites share the vacancy, and another of them, a few Å away, could then as well have been given.", "with_the_dopants": {"in the top layer": {"search": "PET-MAD relaxed 803 starts, of which 0 left the phase, and r²SCAN+rVV10 relaxed 3. Of PET-MAD's starts, 7 came from the forms that like dopants or hosts take. The others ended +0.18 and +0.20 eV from this one.", "r²SCAN+rVV10_change_in_the_bonds_far_from_them_A": 0.0, "that_change_in_each_layer_from_the_top_A": [0.41, 0.07, 0.02, 0.01, 0.0, 0.0], "solution_energy_eV_per_Lu": {"r²SCAN+rVV10": -0.148, "r²SCAN": -0.121, "PBEsol": -0.127, "LDA": -0.157, "one-shot HSE06": -0.144, "methods_agree_on_the_sign": "yes"}, "change_from_the_undoped_film_in_the_top's_vacuum_over_the_bottom's_eV": {"r²SCAN+rVV10": -0.87, "r²SCAN": -0.88, "PBEsol": -0.85, "LDA": -0.85}, "the_film's_own_edges_eV": {"r²SCAN+rVV10": {"top": {"ionisation_energy": 5.94, "electron_affinity": 1.99}, "bottom": {"ionisation_energy": 6.83, "electron_affinity": 2.88}, "gap": 3.95}, "one-shot HSE06": {"top": {"ionisation_energy": 6.7, "electron_affinity": 1.59}, "bottom": {"ionisation_energy": 7.59, "electron_affinity": 2.48}, "gap": 5.11}}, "r²SCAN+rVV10_sites": [{"what": "Lu", "depth_under_the_top_layer_A": -0.23, "coordination": 5.8, "bond_A": 2.24, "bader_charge_e": 2.14}, {"what": "Lu", "depth_under_the_top_layer_A": -0.32, "distances_to_those_before_A": [3.45], "coordination": 4.9, "bond_A": 2.162, "bader_charge_e": 2.11}, {"what": "O vacancy", "depth_under_the_top_layer_A": -1.24, "distances_to_those_before_A": [3.81, 2.18]}]}, "in the second layer": {"search": "PET-MAD relaxed 989 starts, of which 0 left the phase, and r²SCAN+rVV10 relaxed 6. Of PET-MAD's starts, 11 came from the forms that like dopants or hosts take. The others ended +0.08, +0.17, +0.78, +0.82 and +0.88 eV from this one.", "r²SCAN+rVV10_change_in_the_bonds_far_from_them_A": 0.06, "that_change_in_each_layer_from_the_top_A": [0.82, 0.37, 0.17, 0.09, 0.05, 0.03], "solution_energy_eV_per_Lu": {"r²SCAN+rVV10": 0.188, "r²SCAN": 0.214, "PBEsol": 0.166, "LDA": 0.091, "one-shot HSE06": 0.181, "methods_agree_on_the_sign": "yes"}, "change_from_the_undoped_film_in_the_top's_vacuum_over_the_bottom's_eV": {"r²SCAN+rVV10": -0.75, "r²SCAN": -0.75, "PBEsol": -0.69, "LDA": -0.69}, "the_film's_own_edges_eV": {"r²SCAN+rVV10": {"top": {"ionisation_energy": 6.06, "electron_affinity": 2.16}, "bottom": {"ionisation_energy": 6.82, "electron_affinity": 2.92}, "gap": 3.91}, "one-shot HSE06": {"top": {"ionisation_energy": 6.81, "electron_affinity": 1.71}, "bottom": {"ionisation_energy": 7.57, "electron_affinity": 2.47}, "gap": 5.1}}, "r²SCAN+rVV10_sites": [{"what": "Lu", "depth_under_the_top_layer_A": 3.02, "coordination": 6.6, "bond_A": 2.221, "bader_charge_e": 2.12}, {"what": "Lu", "depth_under_the_top_layer_A": 2.82, "distances_to_those_before_A": [3.39], "coordination": 6.7, "bond_A": 2.23, "bader_charge_e": 2.12}, {"what": "O vacancy", "depth_under_the_top_layer_A": -0.45, "distances_to_those_before_A": [4.66, 4.7]}]}, "in the middle": {"search": "PET-MAD relaxed 971 starts, of which 3 left the phase, and r²SCAN+rVV10 relaxed 3. Of PET-MAD's starts, 9 came from the forms that like dopants or hosts take. The others ended +0.05 and +0.06 eV from this one.", "r²SCAN+rVV10_change_in_the_bonds_far_from_them_A": 0.07, "that_change_in_each_layer_from_the_top_A": [0.1, 0.13, 0.3, 0.27, 0.03, 0.01], "solution_energy_eV_per_Lu": {"r²SCAN+rVV10": 0.752, "r²SCAN": 0.709, "PBEsol": 0.664, "LDA": 0.706, "one-shot HSE06": 0.658, "methods_agree_on_the_sign": "yes"}, "change_from_the_undoped_film_in_the_top's_vacuum_over_the_bottom's_eV": {"r²SCAN+rVV10": -0.02, "r²SCAN": -0.02, "PBEsol": 0.0, "LDA": 0.0}, "the_film's_own_edges_eV": {"r²SCAN+rVV10": {"top": {"ionisation_energy": 6.8, "electron_affinity": 3.13}, "bottom": {"ionisation_energy": 6.83, "electron_affinity": 3.16}, "gap": 3.67}, "one-shot HSE06": {"top": {"ionisation_energy": 7.55, "electron_affinity": 2.66}, "bottom": {"ionisation_energy": 7.59, "electron_affinity": 2.7}, "gap": 4.89}}, "r²SCAN+rVV10_sites": [{"what": "Lu", "depth_under_the_top_layer_A": 10.02, "coordination": 5.9, "bond_A": 2.168, "bader_charge_e": 2.09}, {"what": "Lu", "depth_under_the_top_layer_A": 6.53, "distances_to_those_before_A": [4.03], "coordination": 6.8, "bond_A": 2.244, "bader_charge_e": 2.14}, {"what": "O vacancy", "depth_under_the_top_layer_A": 8.3, "distances_to_those_before_A": [2.22, 3.71]}]}}, "r²SCAN+rVV10_structure_with_the_dopants_in_the_top_layer": {"cell_A": [[6.726, 0.0, 0.0], [3.239, 6.537, 0.0], [0.0, 0.0, 31.9]], "fractional_positions": {"O": "0.3547 0.5019 0.7798; 0.8342 0.9735 0.7798; 0.1036 0.1549 0.7704; 0.8121 0.5494 0.7631; 0.4882 0.1689 0.7308; 0.0442 0.6969 0.7218; 0.4287 0.8056 0.7172; 0.7896 0.2385 0.6948; 0.1464 0.3541 0.6823; 0.7078 0.8793 0.6731; 0.3911 0.5235 0.6593; 0.1168 0.8996 0.6487; 0.7927 0.5495 0.6332; 0.3539 0.0731 0.6282; 0.7139 0.1892 0.6156; 0.0954 0.5941 0.5930; 0.4524 0.7223 0.5830; 0.0085 0.2471 0.5761; 0.6964 0.8919 0.5622; 0.4193 0.2671 0.5481; 0.0973 0.9169 0.5346; 0.6595 0.4397 0.5283; 0.0129 0.5627 0.5159; 0.3999 0.9612 0.4956; 0.7576 0.0888 0.4839; 0.3139 0.6142 0.4769; 0.0002 0.2593 0.4631; 0.7230 0.6333 0.4486; 0.4019 0.2838 0.4359; 0.9637 0.8067 0.4296; 0.3180 0.9303 0.4174; 0.7018 0.3301 0.3962; 0.0644 0.4541 0.3851; 0.6168 0.9827 0.3782; 0.3075 0.6247 0.3649; 0.0280 0.0023 0.3503; 0.7101 0.6518 0.3369; 0.2680 0.1758 0.3301; 0.6235 0.2874 0.3179; 0.0171 0.6929 0.2982; 0.3687 0.8284 0.2874; 0.9205 0.3544 0.2810; 0.6026 0.9953 0.2577; 0.3345 0.3557 0.2469; 0.0264 0.0286 0.2374; 0.5669 0.5383 0.2342; 0.9419 0.6681 0.2202", "Lu": "0.1873 0.8295 0.7630; 0.7182 0.2926 0.7601", "Zr": "0.1657 0.3827 0.7495; 0.7100 0.8392 0.7391; 0.0364 0.6598 0.6548; 0.9886 0.2123 0.6443; 0.3379 0.0302 0.5584; 0.2980 0.5802 0.5441; 0.6431 0.3962 0.4590; 0.6003 0.9461 0.4457; 0.9472 0.7653 0.3603; 0.9040 0.3173 0.3471; 0.2452 0.1323 0.2649; 0.1967 0.6825 0.2472", "Hf": "0.5116 0.2154 0.6657; 0.4673 0.7657 0.6527; 0.8118 0.5818 0.5660; 0.7724 0.1317 0.5527; 0.1179 0.9494 0.4672; 0.0760 0.4997 0.4538; 0.4214 0.3160 0.3690; 0.3847 0.8619 0.3542; 0.7329 0.6819 0.2656; 0.6856 0.2403 0.2566"}}, "notes_on_the_results": {"doubts": ["With the dopants in the second layer, the O vacancy has ended at or partly at the top face, so the values there include its own segregation."]}, "run_times": ["a crystal's r²SCAN+rVV10 relaxation in VASP, with steps from PET-MAD, 2 runs (12 atoms): 255 to 473 s each on 16 vCPUs (AMD EPYC).", "a search of the faces with the learned potential PET-MAD, 2 runs (72 atoms): 281 to 416 s each on 16 vCPUs (AMD EPYC, Intel Xeon).", "a film's r²SCAN+rVV10 relaxation in VASP, with steps from PET-MAD, 15 runs (71 to 72 atoms): 932 to 2,370 s each on 16 vCPUs (AMD EPYC, Intel Xeon).", "a search of the dopants' sites with the learned potential PET-MAD, 12 runs (71 atoms): 273 to 496 s each on 32 vCPUs (AMD EPYC, Intel Xeon).", "a search of the dopants' sites with the learned potential PET-MAD, 5 runs (71 atoms): 28 to 109 s each on 8 vCPUs (AMD EPYC, Intel Xeon).", "a film's single points in VASP, in r²SCAN+rVV10, r²SCAN, PBEsol and the LDA, with Bader's charges by critic2, 4 runs (71 to 72 atoms): 1,475 to 2,306 s each on 16 vCPUs (AMD EPYC).", "a film's one-shot HSE06 single point in VASP, after one in r²SCAN+rVV10, 4 runs (71 to 72 atoms): 952 to 1,946 s each on 32 vCPUs (AMD EPYC, Intel Xeon).", "a crystal's single points in VASP, in r²SCAN+rVV10, r²SCAN, PBEsol and the LDA, with Bader's charges by critic2 (12 atoms): 233 s on 8 vCPUs (AMD EPYC).", "a crystal's one-shot HSE06 single point in VASP, after one in r²SCAN+rVV10, 2 runs (12 atoms): 135 to 269 s each on 8 vCPUs (AMD EPYC).", "a crystal's r²SCAN+rVV10 relaxation in VASP, with steps from PET-MAD (40 atoms): 1,282 s on 32 vCPUs (Intel Xeon).", "a crystal's single points in VASP, in r²SCAN+rVV10, r²SCAN, PBEsol and the LDA, with Bader's charges by critic2 (40 atoms): 1,402 s on 32 vCPUs (Intel Xeon).", "a crystal's one-shot HSE06 single point in VASP, after one in r²SCAN+rVV10 (40 atoms): 975 s on 16 vCPUs (AMD EPYC).", "a crystal's single points in VASP, in r²SCAN+rVV10, r²SCAN, PBEsol and the LDA, with Bader's charges by critic2 (12 atoms): 176 s on 16 vCPUs (AMD EPYC)."]}